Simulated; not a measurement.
{"formula": "LiPrGe", "space_group": "P-62m", "property": "Seebeck coefficient against doping and temperature", "of": {"carriers": "electrons"}, "method": {"name": "Boltzmann equation at a constant relaxation time, on r²SCAN's bands with spin–orbit coupling", "program": "VASP 6.6.1 and BoltzTraP2 26.3.1", "known_error": "In our tests on six undoped semimetals at 300 K, it had the wrong sign in four, and missed the measured coefficients by 9 to 177 μV/K. In later tests with our DFT code on ScAs and WSi₂, whose bands overlap by over 1 eV, it had the right signs, and missed their small coefficients by up to 7 μV/K. In our tests on 18 doped crystals with gaps under 1 eV in r²SCAN, it missed 76 measured coefficients by 24 μV/K in the median, and nine in ten by under 100."}, "notes": ["The bands are VASP's, with its own PAW files, since our DFT code can't give spin–orbit coupling with the PAW files that we made to hold 4f in the core. So their gap without the coupling can differ from the ground state's.", "BoltzTraP2 interpolated the bands from 195 k-points that symmetry leaves distinct, and misses further points near the edges by about 2 meV.", "Each mass is that of one parabolic band with as many electrons and the same conductivity or Seebeck coefficient. Those are of the electrons alone, and count the undoped crystal's own among them.", "The values without an axis are for grains of all orientations side by side.", "While one sign of carrier conducts, the coefficient depends on how the relaxation time changes with energy, and not on its length. The second set of values has scattering in proportion to the density of states, which in doped crystals missed measurements by more, nearly always falling short, and sometimes had the wrong sign. Among undoped semimetals it had the measured sign in CoSi, NbP, NbAs, TaAs and ScAs, but on r²SCAN's bands not in Fe₂VAl.", "Doping only moves the Fermi level in the static crystal's bands, which is crude at 10²¹ per cm³. Phonon drag and polarons are left out, and whether the crystal can be so doped or so heated isn't calculated.", "The remaining notes are on the crystal's structure and ground state.", "Pr is calculated as trivalent, with its 4f electrons held in the core, so their moment and levels are left out. Its PAW file is pslibrary's, regenerated with an added f projector that was set by agreement with VASP."], "caution": "Some of these results are doubtful; see the notes after them.", "values": {"net_doping_per_cm3": [1e+18, 1e+19, 1e+20, 1e+21], "seebeck_coefficient_microvolt_per_K": {"300 K": [-50, -79, -51, -10], "600 K": [-40, -49, -80, -24], "900 K": [-29, -33, -61, -40]}, "seebeck_coefficient_with_scattering_by_density_of_states_microvolt_per_K": {"300 K": [-56, -45, 2, 13], "600 K": [-48, -45, -15, 19], "900 K": [-40, -38, -24, 25]}, "seebeck_coefficient_by_axis_microvolt_per_K": {"a": {"300 K": [-23, -58, -51, 30], "600 K": [-17, -27, -69, 22], "900 K": [-5, -8, -37, -5]}, "c": {"300 K": [-60, -86, -51, -18], "600 K": [-49, -57, -84, -33], "900 K": [-37, -41, -68, -48]}}, "conductivity_over_relaxation_time_1e18_per_ohm_m_s": {"300 K": [4.6, 5.5, 16, 46], "600 K": [9.9, 10, 15, 44], "900 K": [16, 16, 18, 42]}, "conductivity_over_relaxation_time_by_axis_1e18_per_ohm_m_s": {"a": {"300 K": [2.0, 2.2, 6.1, 12], "600 K": [4.0, 4.1, 5.7, 11], "900 K": [6.0, 6.0, 6.6, 11]}, "c": {"300 K": [10, 12, 37, 110], "600 K": [22, 22, 35, 110], "900 K": [35, 35, 40, 100]}}, "undoped_seebeck_coefficient_microvolt_per_K": {"300 K": -45, "600 K": -39, "900 K": -28}, "undoped_seebeck_coefficient_with_scattering_by_density_of_states_microvolt_per_K": {"300 K": -58, "600 K": -48, "900 K": -40}, "undoped_seebeck_coefficient_by_axis_microvolt_per_K": {"a": {"300 K": -18, "600 K": -16, "900 K": -4}, "c": {"300 K": -56, "600 K": -47, "900 K": -37}}, "undoped_conductivity_over_relaxation_time_1e18_per_ohm_m_s": {"300 K": 4.6, "600 K": 9.9, "900 K": 16}, "undoped_conductivity_over_relaxation_time_by_axis_1e18_per_ohm_m_s": {"a": {"300 K": 1.9, "600 K": 4.0, "900 K": 6.0}, "c": {"300 K": 9.9, "600 K": 22, "900 K": 35}}, "undoped_carriers_of_each_sign_per_cm3": {"300 K": 1e+19, "600 K": 4e+19, "900 K": 1e+20}, "fermi_level_above_the_conduction_band_bottom_eV": {"300 K": [0.04, 0.05, 0.16, 0.43], "600 K": [0.06, 0.07, 0.14, 0.42], "900 K": [0.09, 0.09, 0.13, 0.41]}, "conductivity_mass_in_electron_masses": {"300 K": [0.085, 0.091, 0.17, 0.61], "600 K": [0.16, 0.16, 0.21, 0.64], "900 K": [0.26, 0.26, 0.29, 0.68]}, "seebeck_mass_in_electron_masses": {"300 K": [0.32, 0.33, 0.38, 0.32], "600 K": [0.4, 0.4, 0.42, 0.4], "900 K": [0.45, 0.46, 0.47, 0.46]}, "highest_power_factor_over_relaxation_time_1e10_W_per_m_K2_s": {"300 K": 6.1, "600 K": 11, "900 K": 13}, "doping_at_that_power_factor_per_cm3": {"300 K": 3e+19, "600 K": 2e+20, "900 K": 3e+20}, "seebeck_coefficient_at_that_power_factor_microvolt_per_K": {"300 K": -82, "600 K": -75, "900 K": -69}, "overlap_of_these_bands_eV": 0.02}, "structure": {"cell": {"a": 7.377, "c": 4.382}, "sites": [["Li", "3f", 0.2325, 0, 0], ["Pr", "3g", 0.5831, 0, 0.5], ["Ge", "1b", 0, 0, 0.5], ["Ge", "2c", "1/3", "2/3", 0]], "relaxed_in": "r²SCAN", "starting_structure": "a calculated one from the Materials Project"}, "ground_state": {"method": "r²SCAN", "program": "our DFT code", "energy_above_hull_meV_per_atom": 0, "magnetic_order_without_4f_moments": "none"}, "notes_on_the_results": {"notes": ["The undoped crystal's own electrons and holes change the coefficient by 10 μV/K or more up to 10¹⁹ per cm³ at 300 K, up to 10²⁰ at 600 K and up to 10²⁰ at 900 K, and the second set's often at heavier doping and lower temperature too. Those values hang on the overlap, and on giving electrons and holes the same relaxation time. r²SCAN can close a real gap. In our DFT code and without spin–orbit coupling, HSE06 gives these bands no gap.", "The bands have an overlap of 0.02 eV, against a gap or overlap of under 0.05 eV without spin–orbit coupling. A narrow gap or an overlap can change much with the method, and these results with it. The 4f electrons of Pr are held in the core. That leaves out their moments, which would scatter the carriers, and their levels, which may lie in the gap and trap them.", "Within 0.3 eV of their bottom, the conduction bands have minima at a point near k = (0.15, 0.13, 0) (6 valleys). Here k is in the reciprocal axes of the conventional cell. Valleys with a barrier of under 15 meV between them count as one.", "If the real crystal has a gap, even HSE06 may leave it too narrow or closed, since the structure was relaxed without one, which can move the bonds that set it.", "The undoped values hang on the overlap, and the coefficient above all on the assumption that electrons and holes have the same relaxation time.", "The highest power factor is sought among the dopings of 10¹⁷ to 10²¹ per cm³ that give the coefficient the carriers' own sign, and leave the Fermi level within 0.5 eV of the overlap. At 300, 600 and 900 K its coefficient is under 100 μV/K in size, so the carriers' own conduction of heat would leave a poor thermoelectric.", "The remaining notes are on the crystal's structure and ground state.", "The ground state's bands, in r²SCAN, touch or overlap only slightly, and that functional can close a real gap."]}, "run_times": {"this_property": ["VASP, r²SCAN single point, 3 runs (9 atoms): from 59 s (45 k-points, light settings) to 3.6 min (324 k-points) on 4 vCPUs (Intel Xeon), summing to 7.2 min.", "VASP, r²SCAN single point with band energies (9 atoms, 243 k-points, bands at 310 k-points): 9.7 min on 16 vCPUs (Intel Xeon).", "VASP, r²SCAN+SOC single point with band energies, 4 runs (9 atoms, 360 k-points): from 24 min (bands at 25 k-points) to 31 min (bands at 71 k-points) on 16 vCPUs, summing to 1.8 h.", "BoltzTraP2, band interpolation and Boltzmann transport (9 atoms, 18 bands, 195 irreducible k-points): 17 s on 4 vCPUs (AMD EPYC).", "BoltzTraP2, band interpolation and search for valleys (9 atoms, 18 bands, 195 irreducible k-points): 12 s on 4 vCPUs (AMD EPYC).", "Together these used 33 vCPU-hours."]}}